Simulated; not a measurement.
{"formula": "Ac2NHTe", "space_group": "I-4m2", "property": "Bader charges", "method": {"name": "r²SCAN, with Bader's analysis of the density", "program": "our DFT code", "known_error": "In our tests on over 100 crystals, our DFT code's and VASP's mean charges of an element differed by 0.01 e in the median, and by about 0.3 e at most, in perchlorates, where our DFT code's match a calculation with all the electrons."}, "notes": ["A Bader charge is not an oxidation state: in a salt it's usually smaller, and in an alloy it also counts how the atoms share the space.", "Our own script averages the atoms' charges, and gives any maximum of the density on a bond between two like atoms of a non-metal or metalloid to those atoms.", "The values leave out spin–orbit coupling."], "caution": "The crystal's structure or ground state is in some doubt; see the notes after the results.", "values": {"mean_charges_e": {"Ac": 1.95, "N": -1.85, "H": -0.69, "Te": -1.37}, "mean_basin_volumes_Å3": {"Ac": 25.2, "N": 18.4, "H": 9.4, "Te": 44.2}}, "structure": {"cell": {"a": 4.191, "c": 13.946}, "sites": [["Ac", "4e", 0, 0, 0.3478], ["N", "2c", 0, 0.5, 0.25], ["H", "2d", 0, 0.5, 0.75], ["Te", "2a", 0, 0, 0]], "relaxed_in": "r²SCAN", "starting_structure": "a calculated one from the Alexandria database"}, "ground_state": {"method": "r²SCAN", "program": "our DFT code", "energy_above_hull_meV_per_atom": 0, "magnetic_order": "none"}, "notes_on_the_results": {"notes": ["The remaining notes are on the crystal's structure and ground state.", "Without spin–orbit coupling, a narrow gap in r²SCAN of a compound of Sb, Te, Hg or Tl can be too wide as well as too narrow."]}, "run_times": {"this_property": ["Our DFT code, r²SCAN single point with Bader charges (5 atoms, 400 k-points): 20 s on 4 vCPUs (Intel Xeon)."]}}